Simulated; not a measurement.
{"formula": "KIn(TeO3)2", "space_group": "Pnma", "property": "relaxed structure and ground state", "method": {"name": "PBE+D3", "program": "dft", "in_general": "The crystal is relaxed with density functional theory in a plane-wave PAW code, using PBE+D3, with spin. That is PBE, a GGA functional, with the D3(BJ) correction for dispersion forces. DFT starts from a learned potential's guess (PET-MAD or PET-OMat) where that lies near the starting structure, and from the starting structure too where the guess goes far. A few collinear magnetic orders are tried wherever a moment survives, and the relaxation keeps the starting symmetry unless such an order lowers it. All this is at 0 K, for perfectly ordered crystals, without zero-point energy, spin–orbit coupling or a Hubbard U."}, "structure": {"cell": {"a": 13.279, "b": 5.904, "c": 8.264}, "sites": [["K", "4c", 0.1323, 0.25, 0.008], ["In", "4c", 0.4092, 0.25, 0.7865], ["Te", "4c", 0.1954, 0.25, 0.51], ["Te", "4c", 0.4216, 0.25, 0.2151], ["O", "4c", 0.3373, 0.25, 0.5476], ["O", "4c", 0.4908, 0.25, 0.0136], ["O", "8d", 0.0099, 0.5059, 0.8112], ["O", "8d", 0.202, 0.005, 0.3623]], "relaxed_in": "PBE+D3", "starting_structure": "a measured one from the Crystallography Open Database", "before_relaxation": {"space_group": "Pnma", "cell": {"a": 13.304, "b": 5.834, "c": 8.251}, "sites": [["K", "4c", 0.1306, 0.25, 0.005], ["In", "4c", 0.4074, 0.25, 0.7878], ["Te", "4c", 0.1974, 0.25, 0.5109], ["Te", "4c", 0.4248, 0.25, 0.214], ["O", "4c", 0.3361, 0.25, 0.5518], ["O", "4c", 0.4877, 0.25, 0.0118], ["O", "8d", 0.006, 0.5072, 0.8063], ["O", "8d", 0.2014, 0.0056, 0.3662]]}}, "values": {"volume_Å3_per_atom": 16.2, "density_g_per_cm3": 5.18, "formation_energy_eV_per_atom": -1.385, "band_gap_eV": 2.87, "least_direct_gap_eV": 2.87, "magnetic_order": "none"}, "measured": ["Measured at 298 K: a = 13.304 Å, b = 5.834 Å and c = 8.251 Å (Bae et al., Inorganic Chemistry, 2014; COD 4341255). The relaxed volume is 1.2% larger. In the measured cell, the relaxed fractional coordinates put every atom within 0.07 Å of its measured place."], "notes_on_the_results": {"notes": ["Relaxed KIn(TeO₃)₂: space group Pnma, 40 atoms in the primitive cell, 16.20 Å³ per atom, 5.18 g/cm³", "Neighbours: K has 10 O (8 at 2.75 to 3.00 and 2 at 3.40 Å) [1 more O at 3.94 Å]. In has 6 O (3 at 2.17, 1 at 2.19 and 2 at 2.20 Å) [InO₆ octahedron, angles 86 to 95°]. Te1 and Te2 have 3 O at 1.88 to 1.91 Å [TeO₃ trigonal pyramid]. O1 and O3 have 1 Te at 1.88 to 1.91 Å, 1 In at 2.17 to 2.19 Å (Te–O–In 125 to 132°) and 2 K at 2.75 to 3.00 Å. O2 has 1 Te at 1.90 Å and 1 In at 2.17 Å (Te–O–In 121°). O4 has 1 Te at 1.89 Å, 1 In at 2.20 Å (Te–O–In 132°) and 2 K at 2.93 and 3.40 Å. The shortest K–Te distance is 3.61 Å and K–In 3.78 Å.", "Formation energy: −1.385 eV per atom, from bcc K (space group Im-3m), fcc In (space group Fm-3m, not its usual form), trigonal Te (space group P3_121) and O₂ molecules.", "Magnetism: no moments survive from a start with parallel spins.", "Band gap (PBE+D3): 2.87 eV, direct, at Γ."]}, "run_times": {"this_calculation": ["The learned potential PET-MAD, first guess at the structure, which DFT may not use (40 atoms): 16 s on 4 vCPUs (AMD EPYC).", "PBE+D3 single point (40 atoms, 18 k-points, spin-polarised): 44 s on 4 vCPUs (AMD EPYC).", "PBE+D3 single point (40 atoms, 60 k-points): 9 s on 16 vCPUs (AMD EPYC).", "PBE+D3 relaxation (40 atoms, 18 k-points, 6 steps): 9 s on 16 vCPUs (AMD EPYC).", "PBE+D3 single point with band energies (40 atoms, 18 k-points, bands at 42 k-points): 17 s on 16 vCPUs (AMD EPYC).", "PBE+D3 single point with band energies (40 atoms, 18 k-points, bands at 9 k-points): 26 s on 4 vCPUs (AMD EPYC).", "s-dftd3, D3 dispersion energies at several volumes (40 atoms): 1 s on 4 vCPUs (AMD EPYC).", "Together these used 15 vCPU-minutes."]}}